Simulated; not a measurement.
{"formula": "Ba2GeP2", "space_group": "P2_1/c", "property": "point defect", "of": {"defect": "interstitial H"}, "method": {"name": "HSE06 supercell at one k-point, with the atoms held where r²SCAN+rVV10 left them after a search in PBEsol, and corrected for its size", "program": "VASP 6.6.1, with our DFT code for the band gap and the permittivities, and pydefect 0.10.1 for the correction", "known_error": "Hydrogen's levels were 0.09 eV from measured ones on average in eight semiconductors."}, "notes": ["Charges from +3 to −1 were calculated, in a supercell of 60 atoms whose images lie 9.5 Å apart. There, at one mean-value k-point, away from Γ, VASP relaxed 20 defect structures with PBEsol, and then, with r²SCAN+rVV10, the best at each charge that the defect held. A relaxation stops, often at its first step in the second functional, once it is predicted to gain under 4 meV more in the first or 8 meV in the second, and that gain is counted. One that runs out of steps may have up to 50 meV left. The size correction (after Kumagai and Oba) uses a static permittivity of 14.8 to 19.2 by axis.", "Only its likeliest places were calculated, so a lower one may have been missed. Only the nearest neighbours are listed, so longer bonds may be left out."], "caution": "The crystal's structure or ground state is in some doubt; see the notes after the results.", "structure": {"cell": {"a": 8.561, "b": 9.536, "c": 7.493, "beta": 105.97}, "sites": [["Ba", "4e", 0.0077, 0.1427, 0.2611], ["Ba", "4e", 0.4805, 0.6628, 0.0993], ["Ge", "4e", 0.357, 0.0296, 0.9737], ["P", "4e", 0.2369, 0.5988, 0.6582], ["P", "4e", 0.2446, 0.096, 0.6726]], "relaxed_in": "r²SCAN+rVV10", "starting_structure": "a calculated one from the Materials Project"}, "values": {"host_band_gap_eV": 0.94, "stable_charges": [1, -1], "further_charges_may_be_stable": true, "transition_levels": [{"charges": "+1/-1", "above_valence_band_eV": 0.69, "below_conduction_band_eV": 0.25}]}, "ground_state": {"method": "r²SCAN+rVV10", "program": "our DFT code", "energy_above_hull_meV_per_atom": 0, "magnetic_order": "none"}, "notes_on_the_results": {"notes": ["VASP then ran HSE06 on four of the defect's structures and on the perfect cell, with the atoms held. Those are the states that were stable in r²SCAN or might become so, and the hybrid hasn't tested any other charge. The valence-band top is the perfect cell's highest level, moved by r²SCAN's step from its k-point to the true top, and the gap of 0.9 eV is HSE06's by our DFT code.", "As the Fermi level rises through the gap, the defect's charge goes from +1 to −1. (+1/−1) lies 0.69 eV above the valence-band top and 0.25 eV below the conduction-band bottom. It takes more than one electron at once, but there the charge 0 lies 0.06 eV higher, so near that a negative U isn't shown.", "Counting from the valence-band top, the study from r²SCAN+rVV10's energies, in the same gap, has (+1/−1) at 0.65 eV.", "At a charge of +1, it has 1 P at 1.42 Å. At a charge of −1, it has 1 Ge at 1.62 Å.", "The remaining notes are on the crystal's structure and ground state.", "At its size, the gap in r²SCAN+rVV10 is typically 20 to 40% too narrow, by our tests, and can be under half the real one."]}, "run_times": {"this_property": ["Our DFT code, r²SCAN single point (20 atoms, 20 k-points): 18 s on 4 vCPUs (AMD EPYC).", "Our DFT code, r²SCAN single point (20 atoms, 72 k-points): 11 s on 16 vCPUs (AMD EPYC).", "Our DFT code, r²SCAN single point with band energies, 5 runs (20 atoms): from 12 s (36 k-points, bands at 4 k-points) to 28 s (40 k-points, bands at 103 k-points) on 16 vCPUs, summing to 95 s.", "Our DFT code, HSE06 single point with band energies (20 atoms, 36 k-points, bands at 2 k-points): 4.2 min on 32 vCPUs (Intel Xeon).", "Our DFT code, r²SCAN DFPT Γ-point phonons, permittivity and Born charges with their ground state (20 atoms, 40 k-points, further k-points of its own for the field's response): 3.3 min on 16 vCPUs (Intel Xeon).", "pydefect, finite-size charge corrections, 41 runs: 2 to 5 s each on 4 vCPUs, summing to 1.7 min.", "Its runs, timed or not, include those on the perfect crystal, and the semilocal search for the defect's structures."]}}